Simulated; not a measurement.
{"formula": "PrFe4P12", "space_group": "Im-3", "property": "the elastic constants, and the bulk, shear and Young's moduli", "method": {"name": "small strains, starting from the crystal as relaxed in revPBE", "program": "our DFT code", "run_in": "revPBE", "as_run": ["Our DFT code strained the relaxed crystal, in revPBE."], "in_general": "The cell is strained slightly along each independent direction, its atoms are relaxed, and the elastic constants are read from the stresses, in the ground state's own method and magnetic order. The moduli are Hill's means for a dense polycrystal at 0 K. They say how a perfect crystal gives at first, and nothing of when it yields or breaks. Our DFT code, VASP or ABINIT gives the forces and stresses, and our own scripts fit the constants to them. Outside our DFT code they also relax the atoms, and they correct VASP's stress for its cutoff.", "caveats": ["Our PAW files hold the 4f electrons of Pr in the core, as those of a trivalent ion, so its 4f moments and levels are left out unless a method treats that shell by name."]}, "notes": ["Our DFT code strained the relaxed crystal, in revPBE."], "values": {"bulk_modulus_in_GPa": 150, "shear_modulus_in_GPa": 114, "Young's_modulus_in_GPa": 274}, "structure": {"cell": {"a": 7.856}, "sites": [["Pr", "2a", 0, 0, 0], ["Fe", "8c", 0.25, 0.25, 0.25], ["P", "24g", 0, 0.1516, 0.3534]], "relaxed_in": "revPBE", "starting_structure": "a measured one from the Crystallography Open Database"}, "notes_on_the_results": {"notes": ["Elastic constants in GPa (atoms relaxed under strains of about 2%): C₁₁ = 310, C₁₂ = 70.3, C₄₄ = 111.", "A polycrystal, by Hill's mean: bulk modulus 150 GPa, shear modulus 114 GPa, Young's modulus 274 GPa, Poisson's ratio 0.20."]}, "run_times": {"this_calculation": ["Our DFT code, revPBE relaxation in a fixed cell for the elastic constants, 2 runs (17 atoms, 10×10×10 k-mesh): 1.7 min (4 steps) and 3.2 min (5 steps) on 16 vCPUs."]}}